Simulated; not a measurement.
{"formula": "CsBCl3", "space_group": "Pnnm", "property": "relaxed structure and formation energy", "method": {"name": "r²SCAN+rVV10", "program": "dft"}, "notes": ["A learned potential took the relaxation's first steps, and DFT finished it. No distortion of lower symmetry was looked for, except any that an order of spins or orbitals brings, so the crystal may be unstable against one.", "The hull is built from a list of measured and predicted phases of these elements, in the same method. Most of those were relaxed by a learned potential and then loosely by DFT, which in a few left the potential's cell as it was.", "A label such as Cl1 counts that element's sites, in the structure's order.", "The formation energy is relative to bcc Cs, α-rhombohedral B and Cl₂ molecules.", "Our list of phases has no other structure of this formula, so none was compared.", "The gap of a halide in r²SCAN+rVV10 is typically 25 to 35% too narrow, by our tests."], "structure": {"cell": {"a": 7.44, "b": 10.137, "c": 7.055}, "sites": [["Cs", "4g", 0.0207, 0.2441, 0], ["B", "4g", 0.4042, 0.546, 0], ["Cl", "4g", 0.4571, 0.7295, 0], ["Cl", "8h", 0.2397, 0.01, 0.2832]], "relaxed_in": "r²SCAN+rVV10", "before_relaxation": {"source": "a calculated one from the Alexandria database", "space_group": "Pnnm", "cell": {"a": 7.815, "b": 10.585, "c": 7.287}, "sites": [["Cs", "4g", 0.023, 0.2478, 0], ["B", "4g", 0.4074, 0.544, 0], ["Cl", "4g", 0.4532, 0.7208, 0], ["Cl", "8h", 0.2305, 0.01, 0.29]]}}, "values": {"formation_energy_eV_per_atom": -1.638, "energy_above_hull_meV_per_atom": 14, "cohesive_energy_eV_per_atom": 3.84, "band_gap_eV": 5.32, "gap_is_direct": false, "least_direct_gap_eV": 5.37, "density_g_per_cm3": 3.12, "volume_Å3_per_atom": 26.61, "magnetic_order": "none", "dimensions_of_bonding": 3, "is_polar": false, "nearest_neighbours_Å": {"B–B": 1.7, "B–Cl": 1.9, "Cs–Cl": 3.5}, "neighbours": {"Cs": "12 Cl at 3.50 to 3.89 Å and 1 B at 3.81 Å [3 more B at 4.10 to 4.18 Å]", "B": "1 B at 1.70 Å and 3 Cl at 1.90 Å", "Cl1": "1 B at 1.90 Å and 4 Cs (2 at 3.53, 1 at 3.56 and 1 at 3.89 Å)", "Cl2": "1 B at 1.90 Å and 4 Cs at 3.50 to 3.79 Å"}, "lowest_mixture_of_other_formulas": [{"formula": "CsBCl4", "space_group": "Pnma", "share_of_atoms": 0.646, "formation_energy_eV_per_atom": -1.653, "structure_is_by_analogy": true}, {"formula": "Cs2B12Cl12", "space_group": "R-3", "share_of_atoms": 0.2, "formation_energy_eV_per_atom": -1.12, "structure_is_from": "the Materials Project"}, {"formula": "CsCl", "space_group": "Pm-3m", "share_of_atoms": 0.154, "formation_energy_eV_per_atom": -2.341, "structure_is_from": "the Materials Project"}], "energy_above_that_mixture_meV_per_atom": 14}, "notes_on_the_results": {"notes": ["The relaxed crystal is itself among the listed phases, one from Alexandria.", "No moments survive from a start with parallel spins.", "The band gap is indirect, from the zone-boundary point k = (0.5, 0.5, 0.5) to the zone-boundary point k = (0, 0.5, 0.5). The least direct gap lies at the zone-boundary point k = (0.5, 0.5, 0). Here k is in the reciprocal axes of the conventional cell."], "on_the_method": {"known_error": "On compounds with a large volume per atom in our tests, it missed measured formation enthalpies by 0.06 eV per atom and volumes by 1.7% on average. Its competing phases and elements may have used any of our builds. Put on one zero, their energies agreed within 0.13 meV per atom in nine of ten, but about one magnetic run in fifty ended in another state."}}, "run_times": {"relaxation_and_ground_state": ["The learned potential PET-MAD, first guess at the structure, which DFT may not use (20 atoms): 28 s on 4 vCPUs (AMD EPYC).", "r²SCAN+rVV10 single point, 2 runs (20 atoms): 9 s (24 k-points, spin-polarised) and 9 s (72 k-points) on 16 vCPUs (Intel Xeon).", "r²SCAN+rVV10 relaxation (20 atoms, 24 k-points, 6 steps): 11 s on 16 vCPUs (Intel Xeon).", "r²SCAN+rVV10 single point with band energies, 2 runs (20 atoms, 24 k-points): 6 s (bands at 19 k-points) and 11 s (bands at 44 k-points) on 16 vCPUs (Intel Xeon).", "Together these used 14 vCPU-minutes."]}}